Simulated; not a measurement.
{"formula": "BiCuTe2", "space_group": "Pnma", "property": "band gap under pressure", "method": {"name": "r²SCAN+rVV10, from cells of slightly less and more volume with the shape and atoms relaxed, at 0 K", "program": "dft", "known_error": "In our tests of r²SCAN on nine mostly stiff crystals without moments, the gap's dE/d ln V was on average 1.0 eV from the measured one and its dE/dP 7 meV per GPa, though a soft crystal's error per GPa can be many times that."}, "notes": ["The remaining notes are on the crystal's structure and ground state.", "The ground state's band edges weren't searched for again with spin–orbit coupling, so its gap with that may be too wide. The ground state's two gaps alone don't show whether spin–orbit coupling has inverted the bands.", "r²SCAN+rVV10 puts Cu's and Ag's filled d levels too high, so such a compound's gap is typically 0.6 to 1.1 eV too narrow, and can close.", "With spin–orbit coupling a gap in r²SCAN+rVV10 is usually too narrow, unless the bands are inverted, so it needn't be nearer the real one than the gap without."], "caution": "Some of these results are doubtful; see the notes after them.", "structure": {"cell": {"a": 6.949, "b": 4.354, "c": 15.689}, "sites": [["Bi", "4c", 0.224, 0.25, 0.0514], ["Cu", "4c", 0.2605, 0.25, 0.827], ["Te", "4c", 0.127, 0.25, 0.3981], ["Te", "4c", 0.3939, 0.25, 0.6741]], "relaxed_in": "r²SCAN+rVV10", "starting_structure": "a calculated one, made by putting other elements into a structure from the Materials Project or the Crystallography Open Database and relaxing it with the learned potential PET-OMat"}, "values": {"gap_slope_with_pressure_meV_per_GPa": -25.3, "gap_slope_with_log_volume_eV": 1.04, "least_direct_gap_slope_with_log_volume_eV": -0.27, "hydrostatic_bulk_modulus_GPa": 41.3}, "ground_state": {"method": "r²SCAN+rVV10", "program": "dft", "energy_above_hull_meV_per_atom": 50, "band_gap_eV": 0.36, "band_gap_with_spin_orbit_eV": 0.15, "magnetic_order": "none"}, "notes_on_the_results": {"notes": ["With 1% less and more volume (steps of 0.01 in ln V), and the shape and atoms relaxed, the pressure changes by +0.43 and −0.40 GPa, which is a bulk modulus of 41.3 GPa. Each 1% of volume changes a by 0.36%, b by 0.24% and c by 0.39%.", "The r²SCAN+rVV10 gap changes by −10 meV when squeezed and by +11 meV when stretched, so dE/d ln V is 1.04 eV and dE/dP is −25.3 meV per GPa.", "The least direct gap changes by +4 meV when squeezed and by −2 meV when stretched, so its dE/d ln V is −0.27 eV and its dE/dP is 6.5 meV per GPa.", "A slope of under 1 eV in the volume is within the method's error, so even its sign is unsure.", "Spin–orbit coupling more than halves the gap in r²SCAN+rVV10, so these values, which leave it out, may be far off.", "The remaining notes are on the crystal's structure and ground state.", "Learned potentials relaxed some other structures of this formula and put them higher, and DFT didn't calculate them, so one may still be lower."]}, "run_times": {"this_property": ["r²SCAN+rVV10 relaxation in a fixed cell, 6 runs (16 atoms, 84 k-points): from 15 s (1 step) to 35 s (5 steps) on 16 vCPUs (AMD EPYC), summing to 2.4 min.", "r²SCAN+rVV10 single point with band energies, 3 runs (16 atoms, 48 k-points, bands at 38 k-points): 13 to 27 s each on 16 vCPUs, summing to 62 s.", "Together these used 55 vCPU-minutes."]}}